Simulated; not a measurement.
{"property": "XPS core-level shifts at a defect", "host": "β-Ga₂O₃", "formula": "Ga2O3", "space_group": "C2/m", "defect": "Hf on a site of Ga", "symbol": "Hf_Ga(+1)", "charge": 1, "series": ["Core-level shifts of the host's atoms around a guest on a site of Ga in β-Ga₂O₃"], "method": "Every value is calculated by DFT, and not measured, in the plane-wave PAW program VASP 6.6.1. The cell has 170 sites, on a lattice from r²SCAN in our DFT code, with one mean-value k-point, a cutoff of 410 eV, a finer grid for the density than usual and the PAW files Ga_d_GW, Hf_sv_GW and O. The start is the lowest state of this charge in an earlier search of many sites, shapes and spins, in r²SCAN and HSE06. Its relaxation is in the meta-GGA r²SCAN, as a closed shell. That state's bonds, charges and core levels are used to choose at most three atoms, within 5.5 Å of the defect. On that structure, r²SCAN, the screened hybrid HSE06 and the GGA PBEsol give each one's binding energy as the difference of two total energies (ΔSCF), without and with a whole core hole. Its electron leaves the cell, the valence electrons relax, and the atoms and the other core electrons are held. The hole has no spin, and there is no spin–orbit coupling. Such an energy holds a constant of the PAW file, so only its shift is given, from a reference in the same supercell. Our own code aligns each cell with the perfect one by its far atoms' core levels, and takes out the potential of a charged defect's images, as Kumagai and Oba's point charges (Phys. Rev. B 89, 195205) in the crystal's calculated static permittivity. Bader charges are from critic2, with the smooth valence density summed in the whole density's basins, so they can differ from all-electron ones. The warm-ups start from neutral atoms' density, which in a charged cell draws a harmless warning from VASP's mixer (BRMIX).", "definitions": "A positive shift is to a higher binding energy. It's that between two peaks of one sample, with one Fermi level, in the limit of few defects. A defect that moves the Fermi level also moves all the peaks together, which isn't counted. A charged defect's own potential is counted, with no screening by free carriers or by a nearby defect of the other sign. The initial-state part is from the Kohn–Sham core level in the ground state, and the screening part is the rest, which is negative where the electrons screen the hole better than at the reference. The final state is the one that an SCF with a closed shell reached, and there are no satellites, widths or intensities. Few atoms lie beside a dilute defect, so a shift doesn't show that its peak could be seen. A small v is a vacancy.", "lab_check": "This method missed its lab check, whose mark was a mean miss of 25%. On 36 shifts of a host's atom with one or two known bonds changed, r²SCAN's mean miss was 0.63 eV, or 56% of the measured shifts' mean size (59% in HSE06 and 52% in PBEsol). Of the 34 that were measured at 0.3 eV or more, it gave 33 the right sign and 1 almost no shift, but it gave the smaller shift of Si–H in silicon the wrong sign. All are lines of O, C, Si, Ge or As, so no metal's line was checked, and none was measured at a lone defect in a bulk crystal. They are of the same bond at a surface, at an interface or in a film, where its strain, screening and charge differ. Our shift was too large in 13 of the 14 where our defect was charged (mostly O–H), and too small in 15 of the 22 where it was neutral. On 6 shifts between two forms of a guest, mostly in heavily doped or implanted samples, r²SCAN's mean miss was 2.55 eV (89%), with every sign right. Most of that miss is from two shifts in SiO₂ between forms of opposite charge, which it made about 2.5 times too large.", "known_error": "In our tests in r²SCAN, a cell about twice as large moved 35 shifts at 16 charged defects by a mean 0.02 eV (1.5% of their mean size) and at most 0.08, and 12 shifts at 6 neutral ones by a mean 0.04 eV (6%) and at most 0.15, at a deep defect in silicon. A cutoff of 600 eV with harder PAW files for the light elements moved 20 shifts by a mean 0.01 eV (0.7%). Like atoms' core levels in the perfect cells differ by up to 0.04 eV, and mostly by under 0.01, so a shift of under 0.1 eV means little. Searching 61 defects again, with three times the random moves, found a lower state at 7 of their 183 stable charges (4%).", "notes": ["Hf's own line isn't given, as this defect is the reference for Hf's other forms in this crystal."], "lines": [{"line": "O 1s", "atom": "O2", "which": "the O whose bonds the defect changes most, or one of several such, which is on or near a site of its own, 2.0 Å from the nearest part of the defect", "neighbours_in_r²SCAN": "2 Ga at 1.86 to 1.99 Å and 1 Hf at 2.01 Å", "Bader_charge_in_r²SCAN_e": -1.3, "against": "the line of O on the same kind of site in the perfect crystal", "shift_eV": {"r²SCAN": 0.66, "HSE06": 0.67, "PBEsol": 0.62}, "shift_from_the_mean_line_of_all_its_sites_eV": {"r²SCAN": 0.43, "HSE06": 0.44, "PBEsol": 0.4}, "agreement_between_methods": "The three methods agree on the sign. They span 0.05 eV, or 8% of their mean size.", "parts_in_r²SCAN_eV": {"initial_state": 0.66, "screening": 0.0}, "alignment_and_images_included_in_r²SCAN_eV": 0.36, "reference_sites_in_r²SCAN": [{"share": 0.33, "neighbours": "4 Ga at 1.87 to 2.08 Å", "Bader_charge_e": -1.31, "shift_from_the_mean_eV": 0.1}, {"share": 0.33, "neighbours": "3 Ga at 1.84 to 1.94 Å", "Bader_charge_e": -1.3, "shift_from_the_mean_eV": 0.12}, {"is_this_atom's": true, "share": 0.33, "neighbours": "3 Ga at 1.84 to 1.94 Å", "Bader_charge_e": -1.3, "shift_from_the_mean_eV": -0.22}]}, {"line": "Ga 2p", "atom": "Ga8", "which": "of the Ga at and around the defect, the one with the largest initial-state shift, which is on or near a site of its own, 3.1 Å from the nearest part of the defect", "neighbours_in_r²SCAN": "6 O at 1.92 to 2.13 Å", "Bader_charge_in_r²SCAN_e": 2.0, "against": "the line of Ga on the same kind of site in the perfect crystal", "shift_eV": {"r²SCAN": 0.48, "HSE06": 0.48, "PBEsol": 0.46}, "shift_from_the_mean_line_of_all_its_sites_eV": {"r²SCAN": 0.43, "HSE06": 0.44, "PBEsol": 0.39}, "agreement_between_methods": "The three methods agree on the sign. They span 0.02 eV, or 4% of their mean size.", "parts_in_r²SCAN_eV": {"initial_state": 0.49, "screening": -0.01}, "alignment_and_images_included_in_r²SCAN_eV": 0.35, "reference_sites_in_r²SCAN": [{"share": 0.5, "neighbours": "4 O at 1.84 to 1.87 Å", "Bader_charge_e": 1.91, "shift_from_the_mean_eV": 0.04}, {"is_this_atom's": true, "share": 0.5, "neighbours": "6 O at 1.94 to 2.08 Å", "Bader_charge_e": 2.0, "shift_from_the_mean_eV": -0.04}]}], "structure_in_r²SCAN": {"shape": "One Hf lies on a 6-fold site of Ga, with 6 O at 2.01 to 2.15 Å. The site of Ga that holds Hf is of kind 2 of 2, which has 6 O at 1.94 to 2.07 Å in the perfect crystal.", "largest_force_eV_per_Å": 0.02, "triplet_above_the_closed_shell_at_this_structure_and_k_point_eV": 3.64, "nearest_and_most_shifted_atoms": {"columns": "atom, x, y and z (Å from the defect's middle), Bader charge (e), and initial-state shift (eV; Ga 2p and O 1s) from its own site in the perfect crystal, or for one of the defect's own atoms from its reference", "rows": ["Hf1 0.000 0.000 0.000 +2.65 –", "O2 0.365 -1.605 -1.160 -1.30 +0.66", "O3 0.363 1.606 -1.161 -1.30 +0.66", "O4 -2.001 0.001 -0.295 -1.31 +0.63", "O5 1.970 0.001 0.746 -1.33 +0.38", "O6 -0.152 -1.538 1.491 -1.33 +0.44", "O7 -0.155 1.540 1.490 -1.33 +0.44", "Ga8 0.002 3.121 0.071 +2.00 +0.49", "Ga9 0.008 -3.121 0.073 +2.00 +0.48", "Ga10 1.767 1.543 2.184 +2.00 +0.42", "Ga11 1.771 -1.547 2.186 +2.00 +0.42", "O12 -1.090 0.000 -3.107 -1.30 +0.50", "Ga13 -0.114 -1.555 -2.954 +1.92 +0.46", "Ga14 -0.113 1.554 -2.955 +1.92 +0.47", "Ga15 3.327 0.000 -0.563 +1.90 +0.35", "Ga16 -2.972 -1.560 -0.576 +1.92 +0.42"]}, "primitive_cell_Å": ["0.0000 3.0398 0.0000", "-1.3888 0.0000 5.6410", "6.1283 -1.5199 0.0022"], "supercell_matrix": [[-2, -2, -1], [-4, 1, 0], [1, -1, -2]], "nearest_image_Å": 12.6}, "run_times": ["r²SCAN relaxation in VASP, with core levels and a triplet's single point (170 atoms): 1,563 s on 16 vCPUs (Intel Xeon).", "r²SCAN relaxation of the perfect cell in VASP, with core levels (170 atoms): 1,010 s on 16 vCPUs (AMD EPYC).", "r²SCAN single point in VASP, and its Bader charges in critic2, 2 runs (170 atoms): 614 to 688 s each on 16 vCPUs (AMD EPYC).", "r²SCAN single points without a core hole and with each, in VASP, from a semilocal warm-up, 3 runs (170 atoms): 1,249 to 2,180 s each on 16 vCPUs (AMD EPYC).", "HSE06 single point without a core hole, in VASP, from a semilocal warm-up, 2 runs (170 atoms): 2,408 to 2,858 s each on 16 vCPUs (AMD EPYC).", "HSE06 single point with a core hole, in VASP, from a semilocal warm-up, 7 runs (170 atoms): 2,048 to 3,685 s each on 16 vCPUs (AMD EPYC, Intel Xeon).", "PBEsol single points without a core hole and with each, in VASP, from a semilocal warm-up, 3 runs (170 atoms): 679 to 1,381 s each on 16 vCPUs (AMD EPYC).", "PBEsol single point without a core hole, in VASP, from a semilocal warm-up (170 atoms): 371 s on 16 vCPUs (AMD EPYC)."]}